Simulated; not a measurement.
{"formula": "Ba10Cu5O17", "space_group": "P-1", "property": "relaxed structure and formation energy", "method": {"name": "r²SCAN", "program": "dft", "known_error": "On oxides and halides in our tests, it missed measured formation enthalpies by 0.07 eV per atom and volumes by 1% on average. Its competing phases and elements may have used any of our builds. Put on one zero, their energies agreed within 0.13 meV per atom in nine of ten, but about one magnetic run in fifty ended in another state."}, "notes": ["A learned potential took the relaxation's first steps, and DFT finished it. No distortion of lower symmetry was looked for, except any that an order of spins or orbitals brings, so the crystal may be unstable against one.", "The hull is built from a list of measured and predicted phases of these elements, in the same method. Most of those were relaxed by a learned potential and then loosely by DFT, which in a few left the potential's cell as it was.", "In our tests the cohesive energies of 22 transition metals missed by 0.4 eV per atom on average, and a compound carries its elements' errors in proportion.", "A label such as Ba1 counts that element's sites, in the structure's order.", "The formation energy is relative to bcc Ba, fcc Cu and O₂ molecules.", "Our list of phases has no other structure of this formula, so none was compared.", "The relaxed crystal is itself among the listed phases, one from the Materials Project.", "Without a U, r²SCAN can turn an insulating oxide or halide with moments into a metal.", "r²SCAN can give a metal moments that are too large, or that the real one lacks, and can choose the wrong order."], "caution": "Some of these results are doubtful; see the notes after them.", "structure": {"cell": {"a": 5.707, "b": 8.989, "c": 10.693, "alpha": 93.84, "beta": 91.67, "gamma": 107.13}, "sites": [["Ba", "2i", 0.0351, 0.0304, 0.684], ["Ba", "2i", 0.1995, 0.3733, 0.9109], ["Ba", "2i", 0.2185, 0.4288, 0.283], ["Ba", "2i", 0.3956, 0.7729, 0.5127], ["Ba", "2i", 0.4111, 0.8253, 0.882], ["Cu", "1a", 0, 0, 0], ["Cu", "2i", 0.2074, 0.3988, 0.6008], ["Cu", "2i", 0.3831, 0.7929, 0.206], ["O", "1h", 0.5, 0.5, 0.5], ["O", "2i", 0.0774, 0.6917, 0.3072], ["O", "2i", 0.0884, 0.1759, 0.1161], ["O", "2i", 0.0988, 0.2291, 0.4747], ["O", "2i", 0.2786, 0.0854, 0.914], ["O", "2i", 0.28, 0.5842, 0.711], ["O", "2i", 0.2849, 0.632, 0.0748], ["O", "2i", 0.4107, 0.2968, 0.7036], ["O", "2i", 0.4524, 0.9812, 0.3089]], "relaxed_in": "r²SCAN", "before_relaxation": {"source": "a calculated one from the Materials Project", "space_group": "P-1", "cell": {"a": 5.743, "b": 9.031, "c": 10.739, "alpha": 93.82, "beta": 91.73, "gamma": 107.14}, "sites": [["Ba", "2i", 0.0336, 0.0303, 0.6841], ["Ba", "2i", 0.1989, 0.3732, 0.9112], ["Ba", "2i", 0.2187, 0.429, 0.2832], ["Ba", "2i", 0.3951, 0.773, 0.5126], ["Ba", "2i", 0.4111, 0.8255, 0.882], ["Cu", "1a", 0, 0, 0], ["Cu", "2i", 0.2077, 0.3983, 0.6012], ["Cu", "2i", 0.3847, 0.7926, 0.2058], ["O", "1h", 0.5, 0.5, 0.5], ["O", "2i", 0.077, 0.6925, 0.3068], ["O", "2i", 0.0885, 0.1756, 0.116], ["O", "2i", 0.0993, 0.2291, 0.4751], ["O", "2i", 0.2777, 0.0853, 0.9144], ["O", "2i", 0.2795, 0.5836, 0.711], ["O", "2i", 0.2886, 0.632, 0.0765], ["O", "2i", 0.4086, 0.2965, 0.7039], ["O", "2i", 0.4558, 0.9789, 0.3092]]}}, "values": {"formation_energy_eV_per_atom": -2.089, "energy_above_hull_meV_per_atom": 40, "cohesive_energy_eV_per_atom": 4.84, "band_gap_eV": 0.0, "states_at_fermi_level_per_eV_per_atom": 0.26, "unenhanced_sommerfeld_coefficient_mJ_per_K2_per_mol_of_atoms": 0.62, "density_g_per_cm3": 6.24, "volume_Å3_per_atom": 16.32, "magnetic_order": "antiferromagnetic", "kind_of_order_is_decided_in_this_method": true, "net_moment_μB_per_formula_unit": 0.0, "dimensions_of_bonding": 3, "is_polar": false, "nearest_neighbours_Å": {"Cu–O": 1.85, "Ba–O": 2.65}, "neighbours": {"Ba1, Ba2, Ba3 and Ba4": "8 O at 2.69 to 2.96 Å", "Ba5": "7 O at 2.65 to 2.86 Å", "Cu1": "4 O (2 at 1.85 and 2 at 1.88 Å) [CuO₄ square]", "Cu2": "5 O at 1.91 to 2.03 Å [CuO₅ square pyramid]", "Cu3": "5 O (3 at 1.89, 1 at 2.09 and 1 at 2.38 Å) [CuO₅ square pyramid]", "O1, O2 and O8": "2 Cu at 1.89 to 2.09 Å (177 to 180° apart) and 4 Ba at 2.69 to 2.75 Å", "O3, O4, O6, O7 and O9": "1 Cu at 1.88 to 1.91 Å and 5 Ba at 2.65 to 2.96 Å", "O5": "2 Cu at 1.85 and 2.38 Å (175° apart) and 4 Ba at 2.67 to 2.76 Å"}, "shortest_distances_of_other_pairs_Å": {"Ba–Cu": 3.3, "Ba–Ba": 3.66, "Cu–Cu": 3.91}, "lowest_mixture_of_other_formulas": [{"formula": "Ba4Cu2O7", "space_group": "P2_1/c", "share_of_atoms": 0.812, "formation_energy_eV_per_atom": -2.115, "structure_is_by_analogy": true}, {"formula": "Ba2CuO3", "space_group": "Immm", "share_of_atoms": 0.188, "formation_energy_eV_per_atom": -2.188, "structure_is_from": "the Materials Project"}], "energy_above_that_mixture_meV_per_atom": 40}, "notes_on_the_results": {"notes": ["The states at the Fermi level are averaged over about 0.1 eV. Its bands overlap so little that this average may be what gives it most of them, so they and the Sommerfeld coefficient are only rough.", "Through their 8 O, Ba1 to Ba4 each share faces with 4 Ba and 2 Cu, edges with 5 Ba and 2 Cu, and corners with 7 Ba and 1 Cu. Through its 7 O, Ba5 shares faces with 2 Ba, edges with 7 Ba and 4 Cu, and corners with 6 Ba and 1 Cu. Through its 4 O, Cu1 shares edges with 8 Ba, and corners with 2 Ba and 2 Cu (Cu–O–Cu 175°). Through their 5 O, Cu2 and Cu3 each share faces with 4 Ba, edges with 4 Ba, and corners with 2 Ba and 3 Cu (Cu–O–Cu 175 to 180°).", "Any gap is under 0.05 eV, as the valence and conduction bands touch or nearly do. They are at most 0.02 eV apart."]}, "run_times": {"relaxation_and_ground_state": ["The learned potential PET-MAD, first guess at the structure, which DFT may not use (32 atoms): 26 s on 4 vCPUs (Intel Xeon).", "r²SCAN single point, 21 runs: from 10 s (32 atoms, 60 k-points, light settings) to 3.3 min (128 atoms, 18 k-points, spin-polarised, light settings) on 16 vCPUs (AMD EPYC), summing to 23 min.", "r²SCAN relaxation, 2 runs (spin-polarised): 2.5 min (32 atoms, 84 k-points, 6 steps) and 4.7 min (64 atoms, 45 k-points, 7 steps) on 16 vCPUs (AMD EPYC).", "r²SCAN single point with band energies, 2 runs (64 atoms, 96 k-points, spin-polarised): 6.1 min (bands at 74 k-points) and 6.7 min (bands at 155 k-points) on 16 vCPUs (AMD EPYC).", "Together these used 12 vCPU-hours."]}}